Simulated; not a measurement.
{"formula": "Bi12SiO20", "space_group": "I23", "property": "the elastic constants, and the bulk, shear and Young's moduli", "method": {"name": "small strains, starting from the crystal as relaxed in r²SCAN", "program": "VASP 6.6.1", "run_in": "r²SCAN", "as_run": ["VASP strained the relaxed crystal, in r²SCAN."], "in_general": "The cell is strained slightly along each independent direction, its atoms are relaxed, and the elastic constants are read from the stresses, in the ground state's own method and magnetic order. The moduli are Hill's means for a dense polycrystal at 0 K. They say how a perfect crystal gives at first, and nothing of when it yields or breaks. Our DFT code, VASP or ABINIT gives the forces and stresses, and our own scripts fit the constants to them. Outside our DFT code they also relax the atoms, and they correct VASP's stress for its cutoff."}, "notes": ["VASP strained the relaxed crystal, in r²SCAN."], "values": {"bulk_modulus_in_GPa": 63, "shear_modulus_in_GPa": 31, "Young's_modulus_in_GPa": 80}, "structure": {"cell": {"a": 10.151}, "sites": [["Bi", "24f", 0.016, 0.176, 0.3177], ["Si", "2a", 0, 0, 0], ["O", "8c", 0.1973, 0.1973, 0.1973], ["O", "8c", 0.4061, 0.4061, 0.4061], ["O", "24f", 0.0134, 0.3668, 0.7507]], "relaxed_in": "r²SCAN", "starting_structure": "a measured one from the Crystallography Open Database"}, "notes_on_the_results": {"notes": ["Elastic constants in GPa (atoms relaxed under strains of about 1%): C₁₁ = 129, C₁₂ = 30.5, C₄₄ = 22.8.", "A polycrystal, by Hill's mean: bulk modulus 63.3 GPa, shear modulus 31.2 GPa, Young's modulus 80.4 GPa, Poisson's ratio 0.29."]}, "run_times": {"this_calculation": ["The learned potential PET-OMat, finite-difference Hessian to precondition DFT's relaxation, 3 runs (33 atoms): 9 to 14 s each on 4 vCPUs (AMD EPYC), summing to 37 s.", "VASP, r²SCAN relaxation in a fixed cell for the elastic constants, 3 runs (33 atoms, 32 k-points): from 7.8 min (2 steps) to 44 min (5 steps) on 16 vCPUs, summing to 94 min.", "Together these used 25 vCPU-hours."]}}